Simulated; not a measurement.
{"formula": "PbBr2", "space_group": "Pnma", "property": "large polarons", "method": {"name": "r²SCAN+rVV10, by Fröhlich's model and Feynman's solution of it, from the band masses, the Born charges and the vibrations at Γ, with the response to a field in r²SCAN", "program": "dft", "known_error": "In our tests on six simple semiconductors and halides, the electrons' coupling lay within 20% of the value that follows from measurements in five (listed by Devreese, arXiv:cond-mat/0004497) and was half of it in CuCl (whose measured phonon we took from memory), and holes, edges of d or f bands and compounds of Pb, Bi or Po weren't tested."}, "notes": ["Spin–orbit coupling is left out. Where an edge is made of the levels of Pb or Br, other than s levels, it can change that carrier's mass severalfold, and the other values change with the mass.", "Masses are in electron masses, at the polar phonons' energy from each band edge, and α is the Fröhlich coupling. The model leaves out short-range forces, which can trap a carrier whatever its α.", "Here k is in the reciprocal vectors of the cell that is given.", "The remaining notes are on the crystal's structure and ground state.", "Without spin–orbit coupling, the gap in r²SCAN+rVV10 of a halide of Tl or Pb is typically about 10% too narrow.", "With spin–orbit coupling a gap in r²SCAN+rVV10 is usually too narrow, so it needn't be nearer the real one than the gap without."], "structure": {"cell": {"a": 8.004, "b": 4.725, "c": 9.58}, "sites": [["Pb", "4c", 0.2344, 0.25, 0.0895], ["Br", "4c", 0.0172, 0.25, 0.8384], ["Br", "4c", 0.1419, 0.25, 0.4206]], "relaxed_in": "r²SCAN+rVV10", "starting_structure": "a measured one from the Crystallography Open Database"}, "values": {"electron_frohlich_coupling": 3.68, "electron_polaron_binding_meV": 61, "electron_polaron_mass_m_e": 1.7, "hole_frohlich_coupling": null, "hole_polaron_binding_meV": null, "hole_polaron_mass_m_e": null, "mean_longitudinal_polar_phonon_meV": 16}, "ground_state": {"method": "r²SCAN+rVV10", "program": "dft", "energy_above_hull_meV_per_atom": 0, "magnetic_order": "none"}, "notes_on_the_results": {"notes": ["ε∞ is 5.56 and ε₀ is 31.7, and 1/ε∞ − 1/ε₀, as a mean over directions, is 0.147. The longitudinal polar modes that screen most lie between 14 and 19 meV.", "Electrons, at a point near k = (0.37, 0, 0.41): the conductivity mass is 0.67, and α uses ⟨√m⟩² = 0.72. Summed over the polar modes, α is 3.68, and with a mean phonon of 16 meV the length √(ħ/2mω) is 18.3 Å. The polaron is bound by 61.4 meV, and its mass is 1.7. With the band's anisotropy, the coupling adds to the polaron's mass, to first order, as α = 4.09 would in a round band. The band is no ellipsoid, and by a rough estimate its warping could change the polaron's mass by a tenth to a fifth. Another valley at a point near k = (0.36, 0.27, 0.01), 0.06 eV further from the gap, is left out.", "Holes, at a point near k = (0.39, 0.45, 0.03): the conductivity mass is 1.3, and α uses ⟨√m⟩² = 1.9. Summed over the polar modes, α is 6.03, and with a mean phonon of 16 meV the length √(ħ/2mω) is 11.1 Å. The polaron is bound by 107 meV, and its mass is 21. With the band's anisotropy, the coupling adds to the polaron's mass, to first order, as α = 8.59 would in a round band. By direction and band, the masses run from about 0.43 to 7.4 or more, so one mass stands for them only roughly. The polaron's binding and mass are unsure, since so strongly coupled a carrier may well trap itself and hop, which a large polaron's model doesn't describe. The conductivity mass and the polaron's mass are unsure, since they depend on how the band is interpolated and averaged between the calculated directions. None of these numbers for the holes counts as a value, since in some directions their band turns back short of the energy at which its mass is fitted, so that the fitted masses jump from one direction to the next, and since in r²SCAN+rVV10 another valley at a point near k = (0, 0.33, 0), or a flat stretch of the band, lies within 0.05 eV of their edge, and the model leaves that out.", "Each band within 0.12 eV of an edge is calculated out to 0.4 Å⁻¹ from it, and interpolated smoothly between the calculated directions. The conductivity mass is from the carriers' mean squared speed in those bands, by Boltzmann's weights. Their kT is set to two fifths of the phonons' energy, so that a parabolic band's current would be carried at that energy.", "For the coupling and the range of masses, a band is taken as a parabola in each direction, which understates α and the polaron's mass where it flattens further out. Where it doesn't reach the phonons' energy, the parabola is fitted where it comes nearest to that, and is rough. In the coupling, a split-off band counts by its Boltzmann factor at 300 K, or is left out if it's over 0.04 eV away and flat in some direction. A polaron's mass is the conductivity mass times the factor that Feynman's whole solution gives for the ellipsoid that best fits its band."]}, "run_times": {"this_property": ["r²SCAN+rVV10 finite-difference Γ-point phonons with their ground state (12 atoms, 45 k-points): 42 s on 16 vCPUs (AMD EPYC).", "r²SCAN DFPT permittivity and Born charges with their ground state (12 atoms, 45 k-points, further k-points of its own for the field's response): 15 s on 16 vCPUs (AMD EPYC).", "r²SCAN+rVV10 single point with band energies, 2 runs (12 atoms, 45 k-points): 13 s (bands at 197 k-points) and 13 s (bands at 393 k-points) on 16 vCPUs (AMD EPYC).", "r²SCAN+rVV10 single point with band energies, 6 runs (12 atoms, 45 k-points): from 9 s (bands at 1 k-point) to 14 s (bands at 17 k-points) on 4 vCPUs (AMD EPYC), summing to 66 s.", "r²SCAN+rVV10 single point with band energies (12 atoms, 45 k-points, bands at 15 k-points): 11 s on 4 vCPUs (Intel Xeon).", "Together these used 27 vCPU-minutes."]}}